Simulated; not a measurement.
{"formula": "LaNdZr2O7", "space_group": "Imma", "property": "electric field gradients and quadrupole couplings", "method": {"name": "r²SCAN", "program": "our DFT code", "known_error": "In our tests on 74 crystals, 83 quadrupole couplings of various elements lay typically 10% from the measured ones, and within 25% four times in five, though small ones can be far off."}, "notes": ["The gradients are for atoms at rest. Vzz is the tensor's principal value of largest size. A coupling is the size of eQVzz/h, for the isotope's tabulated quadrupole moment Q (Stone, IAEA, INDC(NDS)-0833, 2021). A site's number counts its element's sites in the structure's order.", "Any hyperfine field from the 4f moments of Nd is left out.", "The remaining notes are on the crystal's structure and ground state.", "Nd is calculated as trivalent, with its 4f electrons held in the core, so their moment and levels are left out. Its PAW file is pslibrary's, regenerated with an added f projector that was set by agreement with VASP.", "The gap in r²SCAN is usually too narrow, but the 4f levels that are left out, above all Pr's and Tb's, can really lie inside a wide gap, and make the real one narrower still."], "caution": "Some of these results are doubtful; see the notes after them.", "values": {"sites": {"La": {"Vzz_1e21_V_per_m2": -15.3, "asymmetry": 0.04, "Vzz_axis": "towards a neighbouring O", "isotope": "139La", "quadrupole_coupling_size_MHz": 76.2, "highest_NQR_line_MHz": 16.3}, "Nd": {"Vzz_1e21_V_per_m2": null}, "Zr1": {"Vzz_1e21_V_per_m2": 12.5, "asymmetry": 0.08, "isotope": "91Zr", "quadrupole_coupling_size_MHz": 53.3, "highest_NQR_line_MHz": 16.0}, "Zr2": {"Vzz_1e21_V_per_m2": 12.1, "asymmetry": 0.07, "isotope": "91Zr", "quadrupole_coupling_size_MHz": 51.4, "highest_NQR_line_MHz": 15.4}, "O1": {"Vzz_1e21_V_per_m2": 0.24, "asymmetry": 0.93, "isotope": "17O", "quadrupole_coupling_size_MHz": 0.151, "highest_NQR_line_MHz": 0.04}, "O2": {"Vzz_1e21_V_per_m2": -2.27, "asymmetry": 0.9, "isotope": "17O", "quadrupole_coupling_size_MHz": 1.41, "highest_NQR_line_MHz": 0.378}, "O3": {"Vzz_1e21_V_per_m2": 2.04, "asymmetry": 0.79, "isotope": "17O", "quadrupole_coupling_size_MHz": 1.26, "highest_NQR_line_MHz": 0.345}, "O4": {"Vzz_1e21_V_per_m2": 2.13, "asymmetry": 0.92, "isotope": "17O", "quadrupole_coupling_size_MHz": 1.32, "highest_NQR_line_MHz": 0.352}}}, "structure": {"cell": {"a": 7.619, "b": 7.599, "c": 10.763}, "sites": [["La", "4a", 0, 0, 0], ["Nd", "4c", 0.25, 0.25, 0.25], ["Zr", "4b", 0, 0, 0.5], ["Zr", "4d", 0.25, 0.25, 0.75], ["O", "4e", 0, 0.25, 0.1273], ["O", "4e", 0, 0.25, 0.4165], ["O", "4e", 0, 0.25, 0.8322], ["O", "16j", 0.207, 0.0411, 0.6258]], "relaxed_in": "r²SCAN", "starting_structure": "a calculated one from the Materials Project"}, "ground_state": {"method": "r²SCAN", "program": "our DFT code", "energy_above_hull_meV_per_atom": 1, "magnetic_order_without_4f_moments": "none"}, "notes_on_the_results": {"notes": ["In 10²¹ V/m², Vzz comes out as −20.1 (asymmetry 0.04) at Nd. That isn't given as a value, since the 4f electrons are frozen as a round shell, which leaves out their own gradient.", "Among the atoms of La, Vzz lies along 2 different directions.", "Where the asymmetry is near 1, Vzz's sign and axis say little."]}, "run_times": {"this_property": ["Our DFT code, r²SCAN single point with electric field gradients (22 atoms, 5×5×5 k-mesh): 23 s on 4 vCPUs (Intel Xeon)."]}}